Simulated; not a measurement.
{"material": "amorphous SiO₂/largely crystalline HfO₂ with an oxide layer of 75% Gd and 25% Mg", "family": "dipole layers between amorphous silica and largely crystalline hafnia", "design": {"dopant": "Gd", "codopant": "Mg", "share": 25}, "added_cations_1e14_per_cm2": {"Gd": 5.44, "Mg": 1.81}, "method": "Learned potentials made this structure. NEP89 quenched the two films, and PET-MAD relaxed them, and then, with every mass set to 25 u, melted the middle of the stack at 5000 K, held it at 3200 K for 4.5 ps, cooled it to 1400 K in 9 ps and then to 100 K, and relaxed it. r²SCAN in VASP at 420 eV (PAW, Γ point, dipole correction) then relaxed it for up to 12 steps, towards 0.12 eV/Å. Atoms tagged 0 stayed where the potentials put them, and those tagged 2 moved as one body. A threshold shift is the vacuum step of a blank, which is the same stack with a layer of HfO₂, less this stack's. The learned potential is poor for open 4f shells, so it melted Y in place of Gd, and only the DFT relaxation tells the two apart. There Gd is trivalent, with its 4f electrons held in the core, so their levels are left out of the gap. Our DFT code has no PAW file of Eu, Gd or Yb with 4f in the core, so VASP calculated these cells. The undoped ones are our DFT code's.", "check_against_measurements": "This method missed its check: for six elements, differences between mean shifts were 0.32 V off, where 0.25 was allowed and predicting no change gives 0.44. That supports a large change's direction, and not its size. The other quantities are unchecked. Measured with Gd alone, in other stacks: about −0.35 V from a cap of unknown dose, though +0.11 V without the gate's silicon overlayer (Caraveo-Frescas et al., Applied Physics Letters, 2012).", "limits": "There is no silicon channel, gate metal or fixed charge, and the layer was put at the interface by hand. The potentials have no explicit long-range electrostatics. PET-MAD's energies favour large dipoles more than r²SCAN's do, so it probably exaggerates differences between layers. The slab's free faces can set its gap. The melt's height is fixed by an assumed volume for each oxide, which the added thickness mostly repeats.", "note": "This is one small glass. Its step scatters from glass to glass by 0.6 to 1.2 V, depending on the layer, so only the mean of many is a prediction. A state's shares are of its weight inside VASP's PAW spheres, and another division would give other shares.", "zero_of_the_shifts": "The blank only adds HfO₂ to HfO₂, which should shift nothing, yet its vacuum step lies 0.26 ± 0.05 V from that of the stack with no layer, for an unknown cause. So the zero of these shifts is unsure by about that much, and those from the blank were mostly more negative than the measured ones.", "threshold_shift_of_all_cells_V": {"mean": -0.456, "standard_error": 0.075, "cells": 126, "mean_from_the_stack_with_no_layer": -0.186}, "r2SCAN": {"vacuum_step_hafnia_less_silica_eV": -2.336, "slab_gap_eV": 2.773, "highest_filled_state_shares": {"Si": 0.01, "O": 0.93, "Hf": 0.0, "Gd": 0.06, "Mg": 0.0}, "lowest_empty_state_shares": {"Si": 0.0, "O": 0.15, "Hf": 0.85, "Gd": 0.0, "Mg": 0.0}, "threshold_shift_V": 0.731, "largest_force_left_eV_per_angstrom": 0.32, "dopants": {"Gd": {"effective_coordination_number": 4.97, "oxygen_bond_angstrom": 2.256, "share_of_its_oxygens_on_Si": 0.57, "share_of_its_oxygens_on_Hf": 0.5}, "Mg": {"effective_coordination_number": 4.05, "oxygen_bond_angstrom": 1.992, "share_of_its_oxygens_on_Si": 0.44, "share_of_its_oxygens_on_Hf": 0.56}}, "Si_O_Si_bridges": 40, "oxygens_on_one_Si": 16, "O_O_bonds": 0}, "structure_from_the_learned_potentials": {"cell_angstrom": [10.5, 10.5, 29.0], "elements": "Si Si O O Si O O Si O Si Si Si O O O O Si Si O O O O Si O O O O O Si O Si O O O O O Si O Si O Si O O O O O O O O O Si O Si Si Si Si O Si O O O O O Si Si O O O O O O Si O Hf O Hf O O O O O O O O O Hf O Hf Hf O O O O O O Hf Hf O Hf Hf O O O O O O Hf Hf O Hf Hf Hf O O Hf O Hf O O Hf O Hf O O Hf Hf O Hf O O O O O O Hf O O O O Hf O Hf O O Gd O O O O O Gd Mg Mg Gd O O O Gd O O Gd Gd O", "tags": "0110000100011010001011010101101001010110101110000001011100011110110101012221211111212112122112121111211222211121222122222222121122211122112211111111111111111111111", "positions_angstrom": [[4.136, 7.156, 6.302], [1.032, 9.628, 12.792], [8.374, 2.063, 11.092], [8.192, 3.64, 8.621], [0.783, 10.255, 5.954], [3.46, 0.611, 8.987], [5.888, 6.121, 8.521], [7.013, 9.025, 12.692], [10.328, 5.417, 7.899], [1.398, 2.364, 6.448], [1.23, 7.497, 5.874], [7.909, 0.039, 15.341], [8.046, 9.132, 11.331], [1.045, 3.868, 6.024], [2.742, 2.825, 10.048], [9.166, 0.664, 8.82], [3.33, 0.616, 7.379], [4.938, 7.411, 8.918], [6.62, 7.522, 13.082], [4.761, 0.127, 6.84], [5.535, 9.718, 12.362], [4.414, 3.879, 20.033], [5.347, 4.935, 7.499], [3.53, 0.811, 11.542], [4.253, 4.158, 8.408], [2.567, 9.193, 12.783], [7.31, 9.97, 7.056], [0.929, 6.298, 10.049], [9.506, 8.156, 11.031], [4.71, 5.647, 6.183], [8.575, 3.405, 10.173], [0.608, 2.029, 7.829], [0.932, 1.259, 5.319], [1.109, 0.865, 10.16], [3.703, 7.352, 7.861], [5.028, 3.74, 11.127], [5.804, 9.42, 7.124], [5.504, 1.87, 12.857], [0.127, 9.05, 15.58], [8.168, 1.87, 6.674], [0.034, 1.624, 9.234], [9.794, 10.191, 6.551], [3.569, 3.641, 13.455], [5.95, 0.829, 10.373], [2.216, 6.524, 12.488], [0.265, 6.257, 5.43], [1.03, 7.616, 7.503], [5.348, 8.243, 6.056], [2.071, 10.156, 6.973], [5.714, 8.797, 8.628], [7.937, 3.423, 7.047], [10.232, 3.026, 9.991], [8.584, 0.428, 7.298], [2.721, 1.238, 10.242], [3.877, 3.981, 9.996], [1.71, 5.579, 11.264], [6.418, 3.913, 6.87], [10.377, 4.962, 6.337], [2.784, 7.264, 5.446], [4.561, 7.475, 10.462], [9.352, 6.982, 12.063], [8.257, 4.692, 10.979], [7.592, 10.044, 13.816], [0.256, 6.779, 8.668], [5.159, 0.728, 11.73], [9.871, 8.977, 18.346], [2.973, 2.084, 6.75], [9.601, 7.779, 9.394], [0.846, 8.879, 5.103], [0.244, 7.574, 16.337], [8.918, 4.305, 6.092], [5.021, 3.433, 12.777], [3.539, 0.323, 23.833], [10.159, 7.321, 22.369], [6.025, 2.072, 22.069], [8.58, 5.418, 19.797], [6.022, 5.571, 22.076], [6.309, 7.265, 16.318], [7.098, 8.558, 18.651], [9.603, 5.72, 18.104], [4.582, 7.271, 20.073], [1.765, 5.484, 18.484], [0.773, 9.069, 22.077], [9.581, 7.265, 20.211], [0.771, 5.572, 22.082], [0.741, 7.331, 18.586], [0.854, 10.335, 16.147], [2.246, 2.072, 23.461], [8.703, 3.518, 15.561], [8.787, 3.82, 23.838], [8.748, 2.077, 21.873], [9.798, 2.178, 18.103], [9.919, 0.343, 20.252], [3.501, 2.078, 21.877], [4.788, 0.263, 20.195], [10.158, 3.821, 22.366], [3.545, 1.937, 19.719], [6.068, 4.429, 13.582], [5.78, 5.525, 15.449], [8.774, 2.05, 19.76], [6.023, 9.07, 22.074], [8.938, 9.3, 15.802], [2.031, 2.56, 18.482], [3.499, 9.069, 21.88], [3.537, 3.821, 23.835], [8.745, 5.57, 21.881], [2.245, 5.57, 23.466], [3.195, 9.01, 19.749], [8.537, 1.52, 15.379], [8.628, 9.215, 19.786], [2.244, 9.07, 23.464], [0.58, 3.902, 18.096], [8.787, 0.324, 23.828], [8.786, 7.321, 23.839], [7.494, 9.07, 23.462], [6.74, 3.823, 16.56], [10.162, 0.322, 22.36], [6.346, 3.82, 23.887], [3.496, 5.57, 21.879], [7.496, 2.072, 23.458], [3.536, 7.32, 23.834], [4.911, 0.322, 22.363], [6.348, 0.323, 23.887], [1.096, 3.82, 23.893], [5.533, 7.282, 18.218], [7.494, 5.57, 23.464], [6.871, 5.874, 18.89], [5.82, 3.946, 18.365], [1.098, 0.322, 23.887], [1.096, 7.323, 23.897], [6.346, 7.322, 23.89], [4.127, 6.228, 14.54], [1.935, 7.432, 20.216], [10.0, 3.877, 20.141], [4.908, 3.821, 22.362], [8.748, 9.067, 21.879], [2.285, 0.334, 19.838], [9.111, 3.71, 13.692], [0.774, 2.073, 22.074], [4.908, 7.319, 22.363], [4.558, 9.1, 18.116], [5.914, 0.076, 18.233], [7.516, 0.51, 19.385], [5.042, 1.976, 18.237], [8.517, 7.202, 16.636], [1.048, 4.374, 12.144], [0.301, 8.788, 14.011], [1.964, 8.832, 18.161], [0.096, 3.944, 16.167], [0.679, 0.706, 12.958], [4.098, 7.764, 12.529], [3.113, 5.754, 19.969], [7.752, 0.383, 10.382], [2.292, 5.142, 14.123], [4.774, 5.44, 17.405], [0.22, 9.14, 11.414], [8.007, 5.602, 15.22], [0.804, 0.347, 18.186], [6.687, 0.001, 16.417], [3.075, 5.254, 10.473], [8.003, 5.583, 12.866], [10.326, 2.503, 12.358], [7.432, 3.554, 19.578]]}, "structure_after_r2SCAN": {"cell_angstrom": [10.5, 10.5, 29.0], "elements": "Si Si O O Si O O Si O Si Si Si O O O O Si Si O O O O Si O O O O O Si O Si O O O O O Si O Si O Si O O O O O O O O O Si O Si Si Si Si O Si O O O O O Si Si O O O O O O Si O Hf O Hf O O O O O O O O O Hf O Hf Hf O O O O O O Hf Hf O Hf Hf O O O O O O Hf Hf O Hf Hf Hf O O Hf O Hf O O Hf O Hf O O Hf Hf O Hf O O O O O O Hf O O O O Hf O Hf O O Gd O O O O O Gd Mg Mg Gd O O O Gd O O Gd Gd O", "tags": "0110000100011010001011010101101001010110101110000001011100011110110101012221211111212112122112121111211222211121222122222222121122211122112211111111111111111111111", "positions_angstrom": [[4.136, 7.156, 6.302], [1.0, 9.627, 12.631], [8.391, 2.074, 11.066], [8.192, 3.64, 8.621], [0.783, 10.255, 5.954], [3.46, 0.611, 8.987], [5.888, 6.121, 8.521], [6.998, 9.041, 12.59], [10.328, 5.417, 7.899], [1.398, 2.364, 6.448], [1.23, 7.497, 5.874], [7.962, 0.065, 15.184], [8.003, 9.139, 11.22], [1.045, 3.868, 6.024], [2.722, 2.852, 10.019], [9.166, 0.664, 8.82], [3.33, 0.616, 7.379], [4.938, 7.411, 8.918], [6.61, 7.547, 13.016], [4.761, 0.127, 6.84], [5.527, 9.752, 12.305], [4.45, 3.828, 19.872], [5.347, 4.935, 7.499], [3.539, 0.899, 11.547], [4.253, 4.158, 8.408], [2.54, 9.238, 12.566], [7.31, 9.97, 7.056], [0.939, 6.346, 10.056], [9.459, 8.181, 10.938], [4.71, 5.647, 6.183], [8.6, 3.425, 10.153], [0.608, 2.029, 7.829], [0.932, 1.259, 5.319], [1.114, 0.892, 10.169], [3.703, 7.352, 7.861], [5.009, 3.734, 11.12], [5.804, 9.42, 7.124], [5.537, 1.883, 12.858], [0.167, 9.017, 15.382], [8.168, 1.87, 6.674], [0.034, 1.628, 9.229], [9.794, 10.191, 6.551], [3.57, 3.621, 13.469], [5.94, 0.906, 10.341], [2.184, 6.527, 12.534], [0.265, 6.257, 5.43], [1.03, 7.616, 7.503], [5.348, 8.243, 6.056], [2.071, 10.156, 6.973], [5.714, 8.797, 8.628], [7.937, 3.423, 7.047], [10.244, 3.048, 9.968], [8.584, 0.428, 7.298], [2.726, 1.266, 10.231], [3.861, 4.0, 9.987], [1.713, 5.618, 11.267], [6.418, 3.913, 6.87], [10.377, 4.962, 6.337], [2.784, 7.264, 5.446], [4.582, 7.454, 10.465], [9.363, 7.047, 12.023], [8.28, 4.721, 10.938], [7.636, 10.072, 13.671], [0.256, 6.779, 8.668], [5.162, 0.773, 11.704], [9.874, 8.96, 18.14], [2.973, 2.084, 6.75], [9.554, 7.751, 9.33], [0.846, 8.879, 5.103], [0.276, 7.556, 16.171], [8.918, 4.305, 6.092], [5.005, 3.429, 12.758], [3.523, 0.296, 23.605], [10.143, 7.293, 22.142], [6.009, 2.044, 21.842], [8.609, 5.389, 19.587], [6.006, 5.543, 21.849], [6.261, 7.26, 16.17], [7.102, 8.553, 18.468], [9.642, 5.66, 17.91], [4.586, 7.252, 19.894], [1.792, 5.493, 18.265], [0.757, 9.042, 21.85], [9.584, 7.248, 19.991], [0.755, 5.544, 21.855], [0.765, 7.33, 18.363], [0.94, 10.287, 15.921], [2.23, 2.044, 23.234], [8.742, 3.549, 15.49], [8.771, 3.792, 23.61], [8.732, 2.049, 21.646], [9.778, 2.247, 17.855], [9.924, 0.341, 20.029], [3.485, 2.051, 21.65], [4.808, 0.235, 19.993], [10.142, 3.793, 22.139], [3.569, 1.92, 19.51], [6.05, 4.448, 13.536], [5.739, 5.497, 15.352], [8.798, 2.046, 19.54], [6.007, 9.042, 21.846], [8.995, 9.33, 15.644], [2.044, 2.58, 18.329], [3.483, 9.041, 21.653], [3.521, 3.793, 23.608], [8.729, 5.542, 21.654], [2.229, 5.542, 23.238], [3.205, 8.998, 19.535], [8.568, 1.55, 15.248], [8.642, 9.216, 19.572], [2.228, 9.042, 23.237], [0.611, 3.926, 17.893], [8.771, 0.296, 23.6], [8.77, 7.293, 23.612], [7.478, 9.042, 23.234], [6.754, 3.773, 16.452], [10.146, 0.294, 22.133], [6.33, 3.792, 23.66], [3.48, 5.542, 21.652], [7.48, 2.044, 23.23], [3.52, 7.292, 23.607], [4.895, 0.294, 22.136], [6.332, 0.295, 23.66], [1.08, 3.792, 23.666], [5.541, 7.264, 18.052], [7.478, 5.542, 23.237], [6.922, 5.885, 18.692], [5.85, 3.913, 18.203], [1.082, 0.294, 23.66], [1.08, 7.295, 23.67], [6.33, 7.294, 23.662], [4.078, 6.176, 14.56], [1.938, 7.426, 20.0], [10.025, 3.847, 19.948], [4.892, 3.793, 22.134], [8.732, 9.039, 21.652], [2.321, 0.318, 19.617], [9.097, 3.739, 13.644], [0.758, 2.045, 21.846], [4.892, 7.291, 22.136], [4.576, 9.074, 17.932], [5.926, 0.054, 18.037], [7.548, 0.508, 19.148], [5.059, 1.951, 18.052], [8.484, 7.248, 16.534], [1.046, 4.396, 12.12], [0.307, 8.724, 13.824], [1.979, 8.827, 17.96], [0.216, 3.983, 15.956], [0.634, 0.672, 12.909], [4.063, 7.77, 12.51], [3.118, 5.756, 19.751], [7.731, 0.425, 10.332], [2.186, 5.062, 14.156], [4.782, 5.409, 17.315], [0.168, 9.194, 11.256], [8.01, 5.577, 15.19], [0.834, 0.374, 17.943], [6.729, -0.019, 16.255], [3.083, 5.28, 10.494], [8.003, 5.636, 12.81], [10.349, 2.518, 12.33], [7.467, 3.546, 19.385]]}, "run_times": ["melt and quench of 2 cells with the learned potential PET-MAD, 64 runs (163 atoms): 2,871 to 4,697 s each on 4 vCPUs (AMD EPYC).", "r²SCAN relaxation in VASP, 126 runs (163 atoms): 988 to 4,144 s each on 16 vCPUs (AMD EPYC, Intel Xeon).", "HSE06 single point in VASP, 4 runs (163 atoms): 1,244 to 1,640 s each on 16 vCPUs (AMD EPYC, Intel Xeon)."]}